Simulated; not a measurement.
{"formula": "KNi2S2", "space_group": "I4/mmm", "property": "magnetic moments under pressure", "method": {"name": "r²SCAN, from cells of slightly less and more volume with the shape and atoms relaxed, at 0 K", "program": "dft", "known_error": "In our tests of r²SCAN on three strongly magnetic metals, the net moment's fall with pressure was within 12% of the measured one in two of them, but three times too small in YFe₂, and in 29 crystals whose d ln m/d ln V was 1 or more, another meta-GGA found no magnetic order in half, and typically differed by a factor of two in the rest."}, "notes": ["The remaining notes are on the crystal's structure and ground state.", "r²SCAN can give a metal moments that are too large, or that the real one lacks, and can choose the wrong order."], "caution": "The crystal's structure or ground state is in some doubt; see the notes after the results.", "values": {"log_moment_slope_with_log_volume": 1.35, "hydrostatic_bulk_modulus_GPa": 47.3}, "structure": {"cell": {"a": 3.708, "c": 13.137}, "sites": [["K", "2a", 0, 0, 0], ["Ni", "4d", 0, 0.5, 0.25], ["S", "4e", 0, 0, 0.3513]], "relaxed_in": "r²SCAN", "starting_structure": "a measured one from the Crystallography Open Database"}, "ground_state": {"method": "r²SCAN", "program": "dft", "energy_above_hull_meV_per_atom": 41, "magnetic_order": "ferromagnetic", "kind_of_order_is_decided_in_this_method": false}, "notes_on_the_results": {"notes": ["With 2% less and more volume (steps of 0.02 in ln V), and the shape and atoms relaxed, in the same magnetic order, the pressure changes by +0.98 and −0.92 GPa, which is a bulk modulus of 47.3 GPa. Each 1% of volume changes a by 0.25% and c by 0.49%.", "The integral of the spin density's size, which is 0.61 μB per atom, changes by −3.09% when squeezed and by +2.31% when stretched, so d ln m/d ln V is 1.35. The net moment changes by −0.088 and +0.066 μB per formula unit.", "The remaining notes are on the crystal's structure and ground state.", "The magnetic order is undecided, since the lowest states are too close to rank with confidence."]}, "run_times": {"this_property": ["r²SCAN relaxation in a fixed cell, 5 runs (5 atoms, 1,125 k-points, spin-polarised): from 10 s (1 step) to 16 s (3 steps) on 16 vCPUs (AMD EPYC), summing to 69 s."]}}